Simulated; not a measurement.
{"formula": "Mg2SnSiAs4", "space_group": "I-4", "property": "point defect", "of": {"defect": "Sn vacancy"}, "method": {"name": "r²SCAN+rVV10 supercell at one k-point, searched from several starting structures in PBEsol, corrected for its size, and set against HSE06's band edges", "program": "VASP 6.6.1, with our DFT code for the band edges and the permittivity, and pydefect 0.10.1 for the correction", "known_error": "This sort of defect wasn't checked systematically, but donors' levels deeper than 0.1 eV were 0.4 eV from measured ones on average, and anion vacancies' 0.6 eV, and localised holes were up to 0.8 eV too deep; formation energies were 0.5 eV off for Schottky and Frenkel pairs, nearly all in halides, and a like calculation of neutral oxygen vacancies was 0.8 eV off."}, "notes": ["Charges from +2 to −4 were calculated, in a supercell of 48 atoms whose images lie 11.0 Å apart. There, at one mean-value k-point, away from Γ, VASP relaxed 42 defect structures with PBEsol, and then, with r²SCAN+rVV10, the best at each charge that the defect held. A relaxation stops, often at its first step in the second functional, once it is predicted to gain under 4 meV more in the first or 8 meV in the second, and that gain is counted. One that runs out of steps may have up to 50 meV left. The size correction (after Kumagai and Oba) uses a static permittivity of 11.3 to 11.8 by axis.", "At a charge of −2 or above, the vacancy's holes can bond the anions around it in many ways. So further starting structures brought those anions together, or moved one towards the empty site. The most promising new structures, if any, were also relaxed in r²SCAN+rVV10, and count where it finds them clearly lower. A still lower one isn't ruled out.", "The remaining notes are on the crystal's structure and ground state.", "The gap in r²SCAN+rVV10 is typically 20 to 30% too narrow, by our tests."], "caution": "Some of these results are doubtful; see the notes after them.", "values": {"host_band_gap_eV": 1.89, "stable_charges": [2, 1, 0, -3], "further_charges_may_be_stable": true, "transition_levels": [{"charges": "+2/+1", "above_valence_band_eV": 0.49, "below_conduction_band_eV": 1.4}, {"charges": "+1/0", "above_valence_band_eV": 0.63, "below_conduction_band_eV": 1.26}, {"charges": "0/-3", "above_valence_band_eV": null, "below_conduction_band_eV": null}], "formation_energy_with_fermi_level_at_valence_band_top_eV": {"+2": 1.55, "+1": 2.04, "0": 2.67, "-1": 4.29, "-2": 5.65, "-3": 7.02, "-4": 8.93}, "formation_energy_with_fermi_level_in_mid_gap_eV": 2.67, "growth_for_these_energies": {"favours_the_defect": "most", "chemical_potentials_from_elements_at_0_K_eV": {"Sn": -0.22}, "in_equilibrium_with": ["solid MgSnAs₂ from the Materials Project", "solid Mg₃As₂ from the Materials Project", "solid MgAs₄ from the Materials Project"]}, "opposite_growth": {"chemical_potentials_from_elements_at_0_K_eV": {"Sn": 0.0}, "in_equilibrium_with": ["elemental Sn"], "adds_to_formation_energy_eV": 0.22}, "unpaired_electrons": {"+2": 0, "+1": 1, "0": 0, "-3": 1}, "capture_of_a_carrier": {"charge_before": 1, "captures": "electron", "zero_phonon_line_eV": 1.26, "relaxation_energy_eV": 0.56, "mean_phonon_energy_meV": 22, "huang_rhys_factor": 25.4, "classical_barrier_to_nonradiative_capture_eV": 0.22, "emission_peak_if_radiative_eV": 0.7, "emission_width_at_300_K_eV": 0.41}}, "structure": {"cell": {"a": 5.979, "c": 11.294}, "sites": [["Mg", "2a", 0, 0, 0], ["Mg", "2c", 0, 0.5, 0.25], ["Sn", "2b", 0, 0, 0.5], ["Si", "2d", 0, 0.5, 0.75], ["As", "8g", 0.2297, 0.268, 0.8665]], "relaxed_in": "r²SCAN+rVV10", "starting_structure": "a calculated one from the Open Quantum Materials Database"}, "ground_state": {"method": "r²SCAN+rVV10", "program": "our DFT code", "energy_above_hull_meV_per_atom": 3, "magnetic_order": "none"}, "notes_on_the_results": {"notes": ["Aligned by the mean electrostatic potential, HSE06's valence-band top lies 0.19 eV below r²SCAN+rVV10's, and its conduction-band bottom 0.12 eV above r²SCAN+rVV10's, whose gap is 1.58 eV with the supercell's settings. These values leave out spin–orbit coupling, which narrows the ground state's gap by 0.06 eV. Unless it is said below, a deep level stays put while those edges move, so its depth changes by that edge's shift.", "The level (0/−3) isn't settled, since if the localised hole comes out too deep, it comes out too near the valence band. The crossing (0/−4) doesn't depend on that, and lies 1.57 eV above the valence-band top.", "At a charge of −4, its 4 nearest As (at first 2.61 Å away) move about 0.35 Å inwards. At a charge of 0, one As atom nearby moves 2.5 Å, into the empty site, and then has 3 As at 2.48 to 2.52 Å. At a charge of +1, with one unpaired electron and 46% of the atoms' spin on one Si, one As atom nearby moves 2.4 Å, into the empty site, and then has 3 As at 2.48 Å. At a charge of +2, one As atom nearby moves 2.4 Å, into the empty site, and then has 3 As at 2.48 Å. At a charge of −3 the defect has the localised hole. 40% of its orbital is on one As, with 22% on another As nearby. The first As's bond to Si, of 2.29 Å, lengthens by 0.04 Å, and its 2 bonds to Mg, of 2.55 to 2.59 Å, lengthen by between 0.01 and 0.06 Å.", "These energies put the crystal 3 meV per atom above its competing phases of other formulas, which is within the functional's error, so it is taken as level with them, which narrows the chemical potentials' range or fixes them.", "At a charge of +1 the defect can capture an electron from the conduction-band bottom, which frees 1.26 eV. The atoms then move, by 6.7 amu^½ Å in mass-weighted distance, and give 0.56 eV to phonons, so the emission peaks at 0.70 eV. Of that relaxation, 0.03 eV is the correction for the cell's size, mostly for the ions' polarisation beyond it. The motion and its forces are only those within the cell. By the forces that set off that motion, the phonons' mean energy is 22 meV, and so the Huang–Rhys factor is 25. That makes the band 0.26 eV wide at half its height in the cold, and 0.41 eV at 300 K. The two states' parabolas cross 0.22 eV up, which is the classical barrier to capture without light. Any error in HSE06's gap passes into these energies. Stiff modes rule the phonons' mean energy, so the Huang–Rhys factor is a lower bound. In our tests in GaN, this method's emission peaks were 0.15 to 0.9 eV too low.", "With the Fermi level at the conduction-band bottom, Mg on Sn's site and a distant vacancy of Mg together cost 2.2 eV less, so there this vacancy may turn into such a pair.", "These numbers aren't settled, and are only for information. Counted from the valence-band top, the runs put the level (0/−3) at 1.45 eV.", "The size correction reaches 3.5 eV, so the energy at a charge of −4 is less sure. The charge +1 is stable by only 0.07 eV, which is within this method's error, so it may not be stable at all. At a charge of 0, +1 and +2 it has in effect become As on Sn's site beside a vacancy of As. No barrier to that change was calculated, so a plain vacancy may persist, with other levels. Only the nearest neighbours are listed, so longer bonds may be left out."]}, "run_times": {"this_property": ["Our DFT code, r²SCAN single point, 2 runs (8 atoms): 8 s (4×4×4 k-mesh) and 13 s (200 k-points) on 4 vCPUs (AMD EPYC).", "Our DFT code, r²SCAN single point with band energies, 2 runs (8 atoms, 4×4×4 k-mesh): 10 s (bands at 18 k-points) and 19 s (bands at 62 k-points) on 4 vCPUs (AMD EPYC).", "Our DFT code, HSE06 single point with band energies (8 atoms, 4×4×4 k-mesh, bands at 3 k-points): 59 s on 16 vCPUs (AMD EPYC).", "Our DFT code, r²SCAN single point with band energies (8 atoms, 5×5×5 k-mesh, bands at 4 k-points): 9 s on 4 vCPUs (AMD EPYC).", "Our DFT code, r²SCAN DFPT Γ-point phonons, permittivity and Born charges with their ground state (8 atoms, 75 k-points, 7×7×7 k-mesh for the density and further k-points of its own for the field's response): 69 s on 16 vCPUs (AMD EPYC).", "pydefect, finite-size charge corrections, 50 runs: 2 to 3 s each on 4 vCPUs (AMD EPYC), summing to 1.9 min.", "Its runs, timed or not, include those on the perfect crystal, and any on an element, but not those behind its hull of competing phases."]}}